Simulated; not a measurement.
{"material": "amorphous SiO₂/largely crystalline HfO₂ with an oxide layer of 75% Y and 25% W", "family": "dipole layers between amorphous silica and largely crystalline hafnia", "design": {"dopant": "Y", "codopant": "W", "share": 25}, "added_cations_1e14_per_cm2": {"W": 1.81, "Y": 5.44}, "method": "Learned potentials made this structure. NEP89 quenched the two films, and PET-MAD relaxed them, and then, with every mass set to 25 u, melted the middle of the stack at 5000 K, held it at 3200 K for 4.5 ps, cooled it to 1400 K in 9 ps and then to 100 K, and relaxed it. r²SCAN at 500 eV (PAW, Γ point, dipole correction) then relaxed it for up to 12 steps, towards 0.12 eV/Å. Atoms tagged 0 stayed where the potentials put them, and those tagged 2 moved as one body. The undoped stacks' and crystalline oxides' values were calculated beforehand in the DFT code, with the same PAW files. A threshold shift is the vacuum step of a blank, which is the same stack with a layer of HfO₂, less this stack's.", "check_against_measurements": "This method missed its check: for six elements, differences between mean shifts were 0.32 V off, where 0.25 was allowed and predicting no change gives 0.44. That supports a large change's direction, and not its size. The other quantities are unchecked. No measured shift was compared for W. Measured with Y alone, in other stacks: −0.14 V for 0.1 nm of its oxide, and −0.22 V for 0.7 nm (Zheng et al., IEEE Transactions on Electron Devices, 2022).", "limits": "There is no silicon channel, gate metal or fixed charge, and the layer was put at the interface by hand. The potentials have no explicit long-range electrostatics. PET-MAD's energies favour large dipoles more than r²SCAN's do, so it probably exaggerates differences between layers. The slab's free faces can set its gap. The melt's height is fixed by an assumed volume for each oxide, which the added thickness mostly repeats.", "note": "This is one small glass. Its step scatters from glass to glass by 0.6 to 1.2 V, depending on the layer, so only the mean of many is a prediction. A state's shares are as the DFT code divides it among the atoms, and another division would give other shares.", "zero_of_the_shifts": "The blank only adds HfO₂ to HfO₂, which should shift nothing, yet its vacuum step lies 0.26 ± 0.05 V from that of the stack with no layer, for an unknown cause. So the zero of these shifts is unsure by about that much, and those from the blank were mostly more negative than the measured ones.", "threshold_shift_of_all_cells_V": {"mean": -0.401, "standard_error": 0.072, "cells": 128, "mean_from_the_stack_with_no_layer": -0.137}, "r2SCAN": {"vacuum_step_hafnia_less_silica_eV": -0.004, "slab_gap_eV": 3.088, "highest_filled_state_shares": {"Si": 0.0, "O": 0.96, "Hf": 0.04, "Y": 0.0, "W": 0.0}, "lowest_empty_state_shares": {"Si": 0.01, "O": 0.39, "Hf": 0.07, "Y": 0.0, "W": 0.53}, "threshold_shift_V": -1.476, "largest_force_left_eV_per_angstrom": 0.081, "dopants": {"W": {"effective_coordination_number": 4.3, "oxygen_bond_angstrom": 1.804, "share_of_its_oxygens_on_Si": 0.11, "share_of_its_oxygens_on_Hf": 0.56}, "Y": {"effective_coordination_number": 5.32, "oxygen_bond_angstrom": 2.265, "share_of_its_oxygens_on_Si": 0.46, "share_of_its_oxygens_on_Hf": 0.5}}, "Si_O_Si_bridges": 42, "oxygens_on_one_Si": 12, "O_O_bonds": 0}, "structure_from_the_learned_potentials": {"cell_angstrom": [10.5, 10.5, 30.0], "elements": "Si O Si O O O O O O Si O O Si O O O Si O O O Si O O O Si O O O O O Si O Si Si Si Si Si Si O O O O O Si Si O O O Si O O Si O Si Si O O Si O Si O O O O Si O O O O O Si O O Hf O O O O O O O O Hf Hf O Hf O O Hf O O O O O O O O O Hf Hf Hf Hf Hf Hf Hf O Hf O O O O O Hf Hf Hf Hf O O O Hf O O O Hf O O O Hf O O O O O Hf Hf O O O O Hf O Hf O O O O Y O O O O O O W O Y O O O W O Y O Y Y O Y", "tags": "00101001100001000111111100000101000011100011011011010110011001000110111021122122111211212121211222121211122111121121221122221122221212211212122111111111111111111111111", "positions_angstrom": [[4.132, 8.754, 6.13], [2.688, 8.373, 5.428], [9.82, 8.888, 16.094], [7.721, 10.191, 6.491], [7.804, 5.389, 14.696], [3.812, 10.216, 6.738], [1.936, 1.716, 6.248], [4.411, 2.731, 10.463], [5.45, 2.419, 13.597], [5.612, 3.394, 6.842], [0.353, 2.418, 8.338], [10.269, 0.332, 6.844], [8.254, 7.881, 8.665], [1.57, 6.476, 13.267], [8.756, 3.938, 8.1], [3.432, 5.638, 8.548], [9.342, 2.672, 8.931], [2.215, 1.834, 11.285], [6.841, 7.821, 15.247], [9.468, 2.926, 10.48], [5.276, 6.484, 11.367], [5.332, 5.373, 10.188], [8.869, 5.175, 11.673], [1.763, 6.432, 10.538], [0.407, 1.832, 6.8], [3.043, 1.366, 8.517], [9.001, 9.326, 8.648], [4.945, 4.82, 6.418], [0.233, 7.231, 5.749], [10.441, 8.955, 17.569], [9.237, 6.753, 6.188], [3.442, 8.148, 9.588], [8.638, 3.799, 6.473], [2.546, 6.866, 9.173], [3.883, 5.871, 6.993], [1.753, 7.31, 6.275], [2.436, 6.821, 11.974], [8.388, 3.596, 11.482], [4.006, 0.046, 10.62], [9.83, 2.774, 5.972], [2.514, 5.866, 6.098], [5.71, 3.415, 8.446], [0.895, 3.043, 13.488], [1.574, 1.726, 12.822], [7.04, 8.724, 6.272], [6.934, 3.461, 10.79], [0.641, 0.381, 12.74], [8.46, 1.379, 8.453], [5.574, 3.762, 9.993], [0.312, 9.486, 14.959], [4.424, 7.41, 7.018], [8.09, 6.985, 14.682], [5.634, 8.903, 5.468], [8.112, 6.617, 11.752], [2.16, 6.021, 14.768], [9.16, 6.843, 7.811], [8.917, 5.226, 5.76], [3.366, 1.518, 10.162], [8.123, 7.358, 10.26], [3.354, 1.25, 6.949], [6.888, 8.104, 7.793], [8.501, 9.823, 15.847], [7.098, 3.296, 6.176], [4.581, 2.198, 6.437], [8.854, 0.055, 7.603], [2.74, 8.481, 11.996], [5.292, 8.126, 11.19], [1.863, 7.658, 7.895], [8.611, 7.425, 13.101], [6.593, 6.225, 12.228], [3.932, 8.967, 10.866], [8.114, 7.74, 5.525], [9.204, 1.474, 24.518], [8.512, 2.166, 17.025], [8.272, 4.882, 20.957], [6.396, 1.472, 24.568], [9.205, 4.976, 24.515], [7.484, 8.273, 20.968], [1.466, 3.223, 22.756], [3.961, 8.473, 24.519], [2.806, 8.42, 20.966], [2.729, 7.409, 15.413], [2.007, 6.757, 20.026], [10.5, 10.221, 24.145], [2.068, 3.301, 17.912], [7.291, 10.116, 19.886], [3.956, 1.479, 24.514], [8.096, 3.232, 18.774], [7.833, 1.474, 23.045], [5.336, 5.623, 16.954], [3.997, 6.722, 22.559], [5.869, 0.472, 15.713], [9.211, 8.475, 24.518], [5.361, 9.426, 20.299], [3.358, 4.912, 14.795], [3.953, 4.977, 24.519], [6.394, 4.972, 24.569], [3.99, 3.23, 22.559], [9.111, 3.044, 20.451], [5.25, 6.723, 24.145], [3.878, 6.978, 17.244], [2.584, 4.974, 23.043], [1.884, 3.175, 19.82], [8.572, 6.691, 20.137], [6.653, 4.736, 18.347], [6.716, 3.224, 22.755], [0.002, 6.723, 24.14], [10.196, 1.017, 17.414], [7.428, 8.657, 18.421], [7.876, 1.391, 20.848], [4.13, 0.705, 18.661], [9.242, 3.222, 22.561], [5.246, 1.942, 17.673], [3.489, 10.336, 20.296], [7.832, 4.974, 23.044], [6.646, 9.214, 16.741], [9.244, 10.222, 22.561], [1.146, 4.974, 24.566], [6.376, 6.143, 19.835], [5.293, 7.44, 20.784], [1.145, 1.472, 24.572], [6.402, 8.475, 24.57], [6.719, 10.222, 22.753], [5.245, 3.224, 24.143], [2.008, 6.43, 18.023], [5.291, 3.413, 18.937], [6.72, 6.725, 22.758], [5.252, 10.222, 24.143], [1.469, 10.224, 22.756], [3.995, 10.22, 22.562], [2.471, 4.96, 20.779], [9.245, 6.725, 22.558], [4.249, 2.713, 16.123], [2.588, 8.475, 23.045], [2.582, 1.474, 23.045], [4.04, 7.034, 19.295], [0.031, 6.92, 19.818], [1.472, 6.725, 22.751], [0.223, 1.612, 19.89], [10.496, 3.222, 24.145], [2.705, 1.568, 20.892], [7.837, 8.474, 23.046], [1.152, 8.472, 24.568], [8.783, 1.943, 15.093], [1.799, 9.946, 19.162], [2.557, 1.292, 14.102], [9.55, 3.948, 14.428], [7.006, 0.713, 18.047], [0.14, 4.146, 19.672], [4.402, 10.032, 13.437], [8.449, 5.882, 18.294], [9.4, 7.339, 15.664], [0.948, 5.217, 15.481], [0.134, 10.495, 18.846], [8.512, 2.816, 12.84], [0.027, 5.384, 17.708], [4.746, 8.675, 17.035], [9.362, 9.796, 19.848], [9.781, 3.663, 16.624], [5.657, 0.689, 13.931], [3.891, 6.136, 12.15], [2.234, 9.584, 14.026], [7.113, 0.108, 13.115], [2.21, 3.093, 15.699], [9.202, 0.371, 13.825], [6.772, 3.285, 16.642], [5.536, 4.253, 15.109]]}, "structure_after_r2SCAN": {"cell_angstrom": [10.5, 10.5, 30.0], "elements": "Si O Si O O O O O O Si O O Si O O O Si O O O Si O O O Si O O O O O Si O Si Si Si Si Si Si O O O O O Si Si O O O Si O O Si O Si Si O O Si O Si O O O O Si O O O O O Si O O Hf O O O O O O O O Hf Hf O Hf O O Hf O O O O O O O O O Hf Hf Hf Hf Hf Hf Hf O Hf O O O O O Hf Hf Hf Hf O O O Hf O O O Hf O O O Hf O O O O O Hf Hf O O O O Hf O Hf O O O O Y O O O O O O W O Y O O O W O Y O Y Y O Y", "tags": "00101001100001000111111100000101000011100011011011010110011001000110111021122122111211212121211222121211122111121121221122221122221212211212122111111111111111111111111", "positions_angstrom": [[4.132, 8.754, 6.13], [2.688, 8.373, 5.428], [10.105, 8.645, 15.988], [7.721, 10.191, 6.491], [8.04, 5.286, 14.577], [3.812, 10.216, 6.738], [1.936, 1.716, 6.248], [4.43, 2.739, 10.448], [5.602, 2.281, 13.362], [5.612, 3.394, 6.842], [0.353, 2.418, 8.338], [10.269, 0.332, 6.844], [8.254, 7.881, 8.665], [1.712, 6.34, 13.226], [8.756, 3.938, 8.1], [3.432, 5.638, 8.548], [9.342, 2.672, 8.931], [2.306, 1.723, 11.25], [7.066, 7.757, 15.042], [9.435, 2.855, 10.499], [5.374, 6.479, 11.311], [5.429, 5.39, 10.117], [8.923, 5.21, 11.387], [1.762, 6.432, 10.528], [0.407, 1.832, 6.8], [3.043, 1.366, 8.517], [9.001, 9.326, 8.648], [4.945, 4.82, 6.418], [0.233, 7.231, 5.749], [10.808, 8.69, 17.414], [9.237, 6.753, 6.188], [3.468, 8.124, 9.592], [8.638, 3.799, 6.473], [2.546, 6.866, 9.173], [3.883, 5.871, 6.993], [1.753, 7.31, 6.275], [2.517, 6.78, 11.932], [8.378, 3.654, 11.445], [4.12, 0.011, 10.512], [9.83, 2.774, 5.972], [2.514, 5.866, 6.098], [5.71, 3.415, 8.446], [1.149, 2.959, 13.392], [1.752, 1.586, 12.801], [7.04, 8.724, 6.272], [6.942, 3.43, 10.748], [0.849, 0.241, 12.709], [8.46, 1.379, 8.453], [5.59, 3.766, 9.982], [0.567, 9.177, 14.796], [4.424, 7.41, 7.018], [8.306, 6.866, 14.567], [5.634, 8.903, 5.468], [8.183, 6.612, 11.673], [2.421, 5.922, 14.682], [9.16, 6.843, 7.811], [8.917, 5.226, 5.76], [3.444, 1.482, 10.131], [8.112, 7.421, 10.237], [3.354, 1.25, 6.949], [6.888, 8.104, 7.793], [8.814, 9.634, 15.764], [7.098, 3.296, 6.176], [4.581, 2.198, 6.437], [8.854, 0.055, 7.603], [2.84, 8.432, 11.99], [5.388, 8.107, 11.113], [1.863, 7.658, 7.895], [8.792, 7.376, 12.99], [6.678, 6.209, 12.201], [4.016, 8.949, 10.854], [8.114, 7.74, 5.525], [9.606, 1.206, 24.291], [8.866, 1.87, 16.762], [8.641, 4.61, 20.724], [6.796, 1.203, 24.341], [9.606, 4.708, 24.289], [7.876, 8.02, 20.741], [1.866, 2.954, 22.53], [4.362, 8.204, 24.292], [3.206, 8.166, 20.737], [2.98, 7.331, 15.28], [2.439, 6.496, 19.818], [10.901, 9.952, 23.918], [2.459, 3.039, 17.775], [7.656, 9.872, 19.67], [4.357, 1.21, 24.287], [8.508, 2.972, 18.519], [8.234, 1.205, 22.818], [5.781, 5.446, 16.752], [4.398, 6.453, 22.332], [6.153, 0.344, 15.448], [9.612, 8.206, 24.292], [5.75, 9.173, 20.086], [3.684, 4.884, 14.72], [4.354, 4.708, 24.293], [6.796, 4.704, 24.342], [4.391, 2.961, 22.332], [9.467, 2.779, 20.225], [5.651, 6.454, 23.918], [4.258, 6.732, 17.04], [2.985, 4.706, 22.816], [2.274, 2.91, 19.677], [9.0, 6.433, 19.974], [7.088, 4.531, 18.124], [7.117, 2.955, 22.528], [0.403, 6.455, 23.914], [10.554, 0.766, 17.251], [7.705, 8.45, 18.179], [8.244, 1.134, 20.618], [4.546, 0.502, 18.447], [9.643, 2.953, 22.334], [5.6, 1.794, 17.452], [3.887, 10.077, 20.055], [8.233, 4.705, 22.818], [6.881, 9.099, 16.574], [9.646, 9.953, 22.334], [1.547, 4.705, 24.339], [6.792, 5.905, 19.624], [5.714, 7.188, 20.57], [1.546, 1.204, 24.345], [6.803, 8.206, 24.344], [7.12, 9.954, 22.526], [5.646, 2.955, 23.916], [2.422, 6.143, 17.823], [5.715, 3.235, 18.728], [7.122, 6.456, 22.531], [5.654, 9.953, 23.916], [1.87, 9.955, 22.53], [4.396, 9.951, 22.335], [2.888, 4.698, 20.564], [9.646, 6.456, 22.332], [4.598, 2.614, 15.933], [2.989, 8.206, 22.818], [2.982, 1.205, 22.819], [4.461, 6.802, 19.063], [0.46, 6.635, 19.632], [1.872, 6.456, 22.524], [0.598, 1.329, 19.736], [10.897, 2.953, 23.918], [3.099, 1.285, 20.68], [8.238, 8.205, 22.819], [1.553, 8.203, 24.341], [9.213, 1.67, 14.812], [2.2, 9.716, 18.912], [2.755, 1.16, 14.073], [9.83, 3.805, 14.335], [7.336, 0.51, 17.807], [0.533, 3.865, 19.518], [4.622, 9.938, 13.179], [8.877, 5.661, 18.12], [9.614, 7.139, 15.544], [1.256, 5.064, 15.402], [0.513, 10.252, 18.676], [8.376, 3.108, 12.901], [0.422, 5.1, 17.593], [5.003, 8.495, 16.833], [9.716, 9.531, 19.635], [10.15, 3.386, 16.447], [5.906, 0.575, 13.673], [3.98, 6.105, 12.049], [2.543, 9.44, 14.079], [7.376, 0.049, 12.838], [2.542, 2.991, 15.574], [9.445, -0.059, 13.692], [7.169, 3.062, 16.378], [5.918, 4.105, 14.894]]}, "run_times": ["melt and quench of 2 cells with the learned potential PET-MAD, 64 runs (167 atoms): 2,083 to 6,681 s each on 4 vCPUs (AMD EPYC, Intel Xeon).", "r²SCAN relaxation, 128 runs (167 atoms): 107 to 625 s each on 16 vCPUs (AMD EPYC, Intel Xeon).", "HSE06 single point, 4 runs (167 atoms): 434 to 575 s each on 16 vCPUs (AMD EPYC)."]}